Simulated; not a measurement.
{"formula": "Pd3Sn2", "space_group": "Ibam", "property": "Bader charges", "method": {"name": "r²SCAN, with Bader's analysis of the density", "program": "our DFT code", "known_error": "In our tests on over 100 crystals, our DFT code's and VASP's mean charges of an element differed by 0.01 e in the median, and by about 0.3 e at most, in perchlorates, where our DFT code's match a calculation with all the electrons."}, "notes": ["A Bader charge is not an oxidation state: in a salt it's usually smaller, and in an alloy it also counts how the atoms share the space.", "Our own script averages the atoms' charges, and gives any maximum of the density on a bond between two like atoms of a non-metal or metalloid to those atoms.", "Electrons between the atoms, as in an electride, count as an atom's unless the density has a maximum there.", "The values leave out spin–orbit coupling."], "caution": "The crystal's structure or ground state is in some doubt; see the notes after the results.", "structure": {"cell": {"a": 6.612, "b": 10.728, "c": 5.286}, "sites": [["Pd", "4a", 0, 0, 0.25], ["Pd", "8j", 0.1444, 0.4027, 0], ["Sn", "8j", 0.2524, 0.1609, 0]], "relaxed_in": "r²SCAN", "starting_structure": "a calculated one from the Alexandria database"}, "values": {"mean_charges_e": {"Pd": -0.45, "Sn": 0.67}, "mean_basin_volumes_Å3": {"Pd": 18.4, "Sn": 19.2}}, "ground_state": {"method": "r²SCAN", "program": "our DFT code", "energy_above_hull_meV_per_atom": 95, "magnetic_order": "none"}, "notes_on_the_results": {"notes": ["The remaining notes are on the crystal's structure and ground state.", "Another structure of this formula, one built by analogy with a form of Ni₃Sn₂, in space group Pnma, lies 80 meV per atom below the crystal."]}, "run_times": {"this_property": ["Our DFT code, r²SCAN single point with Bader charges (10 atoms, 576 k-points): 71 s on 4 vCPUs (Intel Xeon)."]}}